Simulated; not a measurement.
{"formula": "Sr2Au4GaSn3", "space_group": "P-4m2", "property": "plasma frequency and Fermi velocity", "method": {"name": "r²SCAN", "program": "The DFT code and BoltzTraP2 26.3.1", "known_error": "In our tests on 28 metals, its plasma frequencies missed the measured ones by 13% in the median and were mostly too high, most of all in the magnets Fe and FeSn, at 1.7 and 2.6 times the measured."}, "notes": ["BoltzTraP2 interpolated the bands from 228 irreducible k-points. The sums over the Fermi surface are at 300 K, without spin–orbit coupling. The plasma frequency is Drude's, unscreened. All electrons are taken to have one mean free path λ, which isn't calculated. Correlations that make electrons heavier are left out."], "structure": {"cell": {"a": 4.65, "c": 11.182}, "sites": [["Sr", "2g", 0, 0.5, 0.2471], ["Au", "1a", 0, 0, 0], ["Au", "1b", 0.5, 0.5, 0], ["Au", "2g", 0, 0.5, 0.6263], ["Ga", "1c", 0.5, 0.5, 0.5], ["Sn", "1d", 0, 0, 0.5], ["Sn", "2g", 0, 0.5, 0.8669]], "relaxed_in": "r²SCAN", "starting_structure": "a calculated one from the Alexandria database"}, "values": {"plasma_frequency_eV": 5.21, "rms_fermi_velocity_1e5_m_per_s": 7.91, "resistivity_times_mean_free_path_1e-16_ohm_m2": 15.0, "lowest_plasma_frequency_eV": 4.48, "highest_plasma_frequency_eV": 5.54, "resistivity_times_mean_free_path_along_best_axis_1e-16_ohm_m2": 13.1, "resistivity_times_mean_free_path_along_worst_axis_1e-16_ohm_m2": 21.0}, "ground_state": {"method": "r²SCAN", "program": "dft", "energy_above_hull_meV_per_atom": 9, "magnetic_order": "none"}, "notes_on_the_results": {"notes": ["The plasma frequency is 5.54 eV in the ab plane and 4.48 along c, with a root mean square of 5.21. On their own k-mesh, these sums have 0.40 states per eV and atom at the Fermi level.", "The resistivity times λ is 13.1 × 10⁻¹⁶ Ω m² in the ab plane and 21.0 along c, with a harmonic mean of 15.0."]}, "run_times": {"this_property": ["r²SCAN single point with band energies (10 atoms, 196 k-points, bands at 40 k-points): 30 s on 4 vCPUs (AMD EPYC).", "r²SCAN single point with band energies, 4 runs (10 atoms, 196 k-points): from 16 s (bands at 92 k-points) to 49 s (bands at 320 k-points) on 16 vCPUs (AMD EPYC), summing to 2.1 min.", "BoltzTraP2, band interpolation and Boltzmann transport, 3 runs (10 atoms, 6 bands): from 6 s (40 irreducible k-points) to 8 s (228 irreducible k-points) on 4 vCPUs (Intel Xeon), summing to 22 s.", "Together these used 38 vCPU-minutes."]}}